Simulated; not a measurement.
{"formula": "TaFeB3", "space_group": "Cmcm", "property": "altermagnetism and spin splitting", "method": {"name": "r²SCAN", "program": "dft", "known_error": "Its classing of a given order agreed with a second analysis for all 137 antiferromagnets in our tests, so it is as sure as the calculated order and structure."}, "notes": ["The values leave out spin–orbit coupling.", "The remaining notes are on the crystal's structure and ground state.", "r²SCAN puts the magnetic metals Cr, Fe and Co too low in energy beside many of their compounds, so one that has been made can seem unstable, most of all where that element is among its competing phases.", "r²SCAN can give a metal moments that are too large, or that the real one lacks, and can choose the wrong order."], "caution": "The crystal's structure or ground state is in some doubt; see the notes after the results.", "values": {"is_altermagnet": false, "largest_spin_moment_within_a_sphere_μB": 1.7}, "structure": {"cell": {"a": 3.223, "b": 17.946, "c": 3.025}, "sites": [["Ta", "4c", 0, 0.0758, 0.25], ["Fe", "4c", 0, 0.7962, 0.25], ["B", "4c", 0, 0.3721, 0.25], ["B", "4c", 0, 0.4744, 0.25], ["B", "4c", 0, 0.6807, 0.25]], "relaxed_in": "r²SCAN", "starting_structure": "a calculated one from the Open Quantum Materials Database"}, "ground_state": {"method": "r²SCAN", "program": "dft", "energy_above_hull_meV_per_atom": 37, "magnetic_order": "antiferromagnetic"}, "notes_on_the_results": {"notes": ["In the calculated order, spins are opposed in half of the Fe–Fe pairs at 2.76 Å and in none at 3.02 Å. The real crystal's pattern can be another.", "It isn't an altermagnet, since a translation takes one spin's atoms to the other's, which makes the two spins' bands the same at every k-point. None of the orders that were searched is one.", "The remaining notes are on the crystal's structure and ground state.", "In its magnetic order, a distortion shifts atoms by up to 0.01 Å, which is averaged out in the structure that is given."]}}